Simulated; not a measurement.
{"formula": "Ca2CdUS6", "space_group": "R3", "property": "refractive index and optical absorption", "method": {"name": "r²SCAN+rVV10 by independent particles, moved to HSE06's gap, without excitons, local fields, phonons or spin–orbit coupling", "program": "dft", "known_error": "In our tests on 54 crystals with direct gaps over 1.2 eV, it missed the refractive index measured below the gap by 3% on average, while Abbe numbers were about a quarter too high, and absorption near the edge was often only half the measured."}, "notes": ["With an empty 5f shell, the real absorption can begin far under HSE06's gap. UO₃'s begins about 1 eV under it (Wei et al., Chem. Sci. 16, 6744, 2025), and uranyl salts absorb from 2.5 eV (Skrodzki et al., Sci. Rep. 8, 11629, 2018), though our HSE06 gives UO₂F₂ a gap of 5.0 eV. If p, d or f levels of uranium form a band edge, spin–orbit coupling mixes them, which can brighten a weak or forbidden transition, though not one that parity forbids, and can shrink the spread between polarisations. r²SCAN+rVV10 misplaces the f levels of uranium, so the transitions from or to them are unreliable.", "The onsets share the error of HSE06's gap. In our three tests on gaps that end in an empty f level, HSE06 without spin–orbit coupling lay 0 to 1.1 eV above the measured optical gap.", "Coordinates of k are in the reciprocal axes of the conventional cell.", "The remaining notes are on the crystal's structure and ground state.", "The gap in r²SCAN+rVV10 is typically 20 to 30% too narrow, by our tests.", "With spin–orbit coupling a gap in r²SCAN+rVV10 is usually too narrow, so it needn't be nearer the real one than the gap without."], "caution": "Some of these results are doubtful; see the notes after them.", "values": {"refractive_index_at_long_wavelengths": 2.53, "electronic_permittivity": 6.42, "refractive_index_at_589_nm": 2.85, "birefringence_at_long_wavelengths": 0.007, "birefringence_at_589_nm": 0.001, "abbe_number": null, "onset_of_direct_absorption_at_1_per_μm_eV": 2.39, "onset_above_band_gap_eV": 0.19, "onset_of_direct_absorption_at_10_per_μm_eV": 2.71, "direct_absorption_at_589_nm_per_μm": 0, "efficiency_of_an_ideal_solar_cell_0.5_μm_thick_by_direct_absorption_percent": 11.8}, "structure": {"cell": {"a": 6.858, "c": 17.942}, "sites": [["Ca", "3a", 0, 0, 0], ["Ca", "3a", 0, 0, 0.4895], ["Cd", "3a", 0, 0, 0.205], ["U", "3a", 0, 0, 0.6947], ["S", "9b", 0.0002, 0.385, 0.4385], ["S", "9b", 0.0532, 0.6923, 0.2731]], "relaxed_in": "r²SCAN+rVV10", "starting_structure": "a calculated one from the Alexandria database"}, "ground_state": {"method": "r²SCAN+rVV10", "program": "dft", "energy_above_hull_meV_per_atom": 119, "magnetic_order": "none"}, "notes_on_the_results": {"notes": ["Every transition is moved up by 1.04 eV, which makes the least direct gap 2.34 eV, as in HSE06. The band gap in HSE06 is 2.20 eV, and without phonons nothing is absorbed between the two.", "The transition across r²SCAN+rVV10's least direct gap, at a point near k = (0.55, −0.26, 0.16), is forbidden or nearly so: its Kane energy 2|p|²/m is under 0.01 eV. No transition at that point up to 3.0 eV higher has a mean Kane energy of 1 eV.", "Some polarisation reaches 1 per μm at 2.38 eV, and at 2.64 eV all of them do, a spread of 0.26 eV. By axis, it is first reached at 2.38 eV across c and 2.64 eV along c. In between, the strongest absorption falls back to 0.71 per μm, at 2.60 eV.", "Up to 9 eV, the mean ε₂, smoothed by 0.1 eV, has peaks of 7.3 at 2.9 eV, 6.1 at 3.6 eV, 5.7 at 4.2 eV and 5.7 at 7.1 eV.", "The mean index rises by 0.4736 from 656 to 486 nm, for an Abbe number of 3.9, which doesn't count, since the crystal absorbs at or near those wavelengths.", "Sunlight (AM1.5G) offers 10.6 mA/cm² above the band gap of 2.20 eV, of which a film 500 nm thick on a mirror, with no reflection at its front, absorbs 6.8 by direct transitions. With only the radiative loss of a perfect absorber with that gap, a film's efficiency would be 11.8%.", "Spin–orbit coupling, which is left out, narrows the least direct gap by 0.18 eV, and may move the onsets by as much."]}, "run_times": {"this_property": ["HSE06 single point with band energies (10 atoms, 4×4×4 k-mesh, bands at 2 k-points): 61 s on 16 vCPUs (Intel Xeon).", "r²SCAN+rVV10 single point with independent-particle optics (10 atoms, 4×4×4 k-mesh, 113 bands, k·p interpolation between the k-points): 60 s on 4 vCPUs (Intel Xeon).", "r²SCAN+rVV10 single point with independent-particle optics (10 atoms, 4×4×4 k-mesh, 1 k-point for the optics, 38 empty bands): 54 s on 4 vCPUs (Intel Xeon).", "Together these used 24 vCPU-minutes."]}}